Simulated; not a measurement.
{"formula": "Sr3Fe2TeO9", "space_group": "P-3c1", "property": "relaxed structure and formation energy", "method": {"name": "r²SCAN+U (U = 2.5 eV on Fe)", "program": "dft", "known_error": "On oxides and halides with a U in our tests, it missed measured formation enthalpies by 0.03 eV per atom and volumes by 1% on average. Its competing phases and elements may have used any of our builds. Put on one zero, their energies agreed within 0.13 meV per atom in nine of ten, but about one magnetic run in fifty ended in another state."}, "notes": ["A learned potential took the relaxation's first steps, and DFT finished it. No distortion of lower symmetry was looked for, except any that an order of spins or orbitals brings, so the crystal may be unstable against one.", "The values with spin–orbit coupling rest on a further run, with no atom moved and the spins started along c. All the others leave it out.", "The hull is built from a list of measured and predicted phases of these elements, in the same method. Most of those were relaxed by a learned potential and then loosely by DFT, which in a few left the potential's cell as it was.", "The energies of the metals with a U, and of O₂, F₂ and Cl₂, each have a shift that is fitted to measured formation enthalpies.", "A label such as Sr1 counts that element's sites, in the structure's order.", "The formation energy is relative to fcc Sr (ferromagnetic in r²SCAN, unlike the real metal; the moments lower that metal by about 8 meV per Sr atom), Fe's fitted energy, trigonal Te and O₂'s fitted energy.", "In our tests on oxides, the gap in r²SCAN with a U missed measured ones by 0.5 eV on average, and was about as often too wide as too narrow.", "r²SCAN+U can choose the wrong magnetic order, or give one to a crystal that really has none."], "caution": "Some of these results are doubtful; see the notes after them.", "structure": {"cell": {"a": 5.596, "c": 13.686}, "sites": [["Sr", "2a", 0, 0, 0.25], ["Sr", "4d", "1/3", "2/3", 0.0886], ["Fe", "4d", "1/3", "2/3", 0.3246], ["Te", "2b", 0, 0, 0], ["O", "6f", 0.4642, 0, 0.25], ["O", "12g", 0.1238, 0.3227, 0.9197]], "relaxed_in": "r²SCAN+U (U = 2.5 eV on Fe)", "before_relaxation": {"source": "a calculated one from the Open Quantum Materials Database", "space_group": "P-3c1", "cell": {"a": 5.595, "c": 13.645}, "sites": [["Sr", "2a", 0, 0, 0.25], ["Sr", "4d", "1/3", "2/3", 0.0909], ["Fe", "4d", "1/3", "2/3", 0.3265], ["Te", "2b", 0, 0, 0], ["O", "6f", 0.4569, 0, 0.25], ["O", "12g", 0.1199, 0.3248, 0.9192]]}}, "values": {"formation_energy_eV_per_atom": -2.355, "energy_above_hull_meV_per_atom": 0, "band_gap_eV": 3.05, "gap_is_direct": true, "least_direct_gap_eV": 3.05, "density_g_per_cm3": 5.78, "volume_Å3_per_atom": 12.37, "magnetic_order": "antiferromagnetic", "kind_of_order_is_decided_in_this_method": true, "net_moment_μB_per_formula_unit": 0.0, "formation_energy_with_spin_orbit_eV_per_atom": -2.35, "band_gap_with_spin_orbit_eV": 3.04, "dimensions_of_bonding": 3, "is_polar": false, "nearest_neighbours_Å": {"Fe–O": 1.92, "Te–O": 1.92, "Sr–O": 2.59}, "neighbours": {"Sr1": "12 O (3 at 2.60, 6 at 2.81 and 3 at 3.00 Å) [SrO₁₂ cuboctahedron]", "Sr2": "12 O at 2.59 to 3.01 Å [SrO₁₂ cuboctahedron]", "Fe": "6 O (3 at 1.92 and 3 at 2.12 Å) [FeO₆ octahedron, uneven bonds, angles 86 to 94°]", "Te": "6 O at 1.92 Å [TeO₆ octahedron]", "O1": "2 Fe at 1.92 Å (168° apart) and 4 Sr (1 at 2.60, 2 at 2.74 and 1 at 3.00 Å)", "O2": "1 Te at 1.92 Å, 1 Fe at 2.12 Å (Te–O–Fe 168°) and 4 Sr at 2.59 to 3.01 Å"}, "shortest_distances_of_other_pairs_Å": {"Sr–Fe": 3.23, "Fe–Fe": 3.82, "Sr–Sr": 3.91}, "lowest_mixture_of_other_formulas": [{"formula": "Sr3TeO6", "space_group": "P-1", "share_of_atoms": 0.667, "formation_energy_eV_per_atom": -2.647, "structure_is_from": "the Materials Project"}, {"formula": "Fe2O3", "space_group": "R-3c", "share_of_atoms": 0.333, "formation_energy_eV_per_atom": -1.703, "structure_is_from": "the Materials Project"}], "energy_above_that_mixture_meV_per_atom": -23}, "notes_on_the_results": {"notes": ["Through its 12 O, Sr1 shares faces with 6 Sr, 6 Fe and 2 Te, and corners with 12 Sr. Through its 12 O, Sr2 shares faces with 6 Sr, 5 Fe and 3 Te, and corners with 12 Sr. Through its 6 O, Fe shares faces with 8 Sr, and corners with 3 Fe (Fe–O–Fe 168°) and 3 Te. Through its 6 O, Te shares faces with 8 Sr, and corners with 6 Fe.", "Another structure of this formula, one from the Materials Project in space group P-3m1, lies 4 meV per atom above the crystal, which counts as a tie, and has nearly the same volume.", "Occupations of the d shells' natural orbitals, out of 1 for each spin, with U = 2.5 eV on Fe: Fe, majority 1.00 × 3, 0.98 × 2 and minority 0.26 × 2, 0.11 × 3.", "The band gap is direct, at Γ."]}, "run_times": {"relaxation_and_ground_state": ["The learned potential PET-OMat, first guess at the structure, which DFT may not use (30 atoms): 9 s on 4 vCPUs (AMD EPYC).", "r²SCAN+U single point, 6 runs (30 atoms, 36 k-points): from 14 s (light settings) to 28 s (spin-polarised, light settings) on 4 vCPUs (AMD EPYC), summing to 2.3 min.", "r²SCAN+U single point, 8 runs (spin-polarised): from 8 s (60 atoms, 18 k-points, light settings) to 32 s (30 atoms, 144 k-points) on 16 vCPUs, summing to 2.1 min.", "r²SCAN+U relaxation, 2 runs (30 atoms, 36 k-points, spin-polarised): 16 s (6 steps) and 29 s (7 steps) on 16 vCPUs (AMD EPYC).", "r²SCAN+U single point with band energies, 3 runs (30 atoms, spin-polarised): from 13 s (36 k-points, bands at 6 k-points) to 50 s (144 k-points, bands at 33 k-points) on 16 vCPUs (AMD EPYC), summing to 97 s.", "r²SCAN+U+SOC single point with band energies (30 atoms, 36 k-points, bands at 6 k-points): 20 s on 16 vCPUs (AMD EPYC).", "Together these used 87 vCPU-minutes."]}}